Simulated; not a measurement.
{"material": "amorphous SiO₂/largely crystalline HfO₂ with an oxide layer of Th, at 10.9×10¹⁴ cations/cm²", "family": "thinner and thicker dipole layers between amorphous silica and largely crystalline hafnia", "design": {"dopant": "Th", "codopant": null, "share": 50, "cations": 12}, "added_cations_1e14_per_cm2": {"Th": 10.88}, "method": "Learned potentials made this structure. NEP89 quenched the two films, and PET-MAD relaxed them, and then, with every mass set to 25 u, melted the middle of the stack at 5000 K, held it at 3200 K for 4.5 ps, cooled it to 1400 K in 9 ps and then to 100 K, and relaxed it. r²SCAN at 500 eV (PAW, Γ point, dipole correction) then relaxed it for up to 12 steps, towards 0.12 eV/Å. Atoms tagged 0 stayed where the potentials put them, and those tagged 2 moved as one body. The undoped stacks' and crystalline oxides' values were calculated beforehand in the DFT code, with the same PAW files. A threshold shift is the vacuum step of a blank, which is the same stack with a layer of HfO₂, less this stack's. The blank's layer has as many cations as this one. What HSE06 adds to the blank is taken from a blank with eight. No cell was tested for whether bonds still join the silica to the hafnia.", "check_against_measurements": "At this dose the method failed its check. With La, Al and Y, mean shifts from the blank were 0.37 V off, where predicting no shift gives 0.29, though the three came out in the measured order. From the stack with no layer, which wasn't the check's zero, they were 0.20 V off. The measured values were interpolated or scaled from other doses, and the other elements and quantities are unchecked at this one. No measured shift was compared for Th.", "limits": "There is no silicon channel, gate metal or fixed charge, and the layer was put at the interface by hand. The potentials have no explicit long-range electrostatics. PET-MAD's energies favour large dipoles more than r²SCAN's do, so it probably exaggerates differences between layers. The slab's free faces can set its gap. The melt's height is fixed by an assumed volume for each oxide, which the added thickness mostly repeats.", "note": "This is one small glass. Its step scatters from glass to glass by 0.6 to 1.2 V, depending on the layer, so only the mean of many is a prediction. A state's shares are as the DFT code divides it among the atoms, and another division would give other shares.", "zero_of_the_shifts": "The blank only adds HfO₂ to HfO₂, which should shift nothing, yet its vacuum step lies 0.41 ± 0.05 V from that of the stack with no layer, for an unknown cause. So the zero of these shifts is unsure by about that much, and those from the blank were mostly more negative than the measured ones.", "threshold_shift_of_all_cells_V": {"mean": -0.515, "standard_error": 0.069, "cells": 127, "mean_from_the_stack_with_no_layer": -0.105}, "r2SCAN": {"vacuum_step_hafnia_less_silica_eV": -1.171, "slab_gap_eV": 3.875, "highest_filled_state_shares": {"Si": 0.0, "O": 0.93, "Hf": 0.01, "Th": 0.05}, "lowest_empty_state_shares": {"Si": 0.0, "O": 0.4, "Hf": 0.6, "Th": 0.0}, "threshold_shift_V": -0.092, "largest_force_left_eV_per_angstrom": 0.117, "dopants": {"Th": {"effective_coordination_number": 5.7, "oxygen_bond_angstrom": 2.34, "share_of_its_oxygens_on_Si": 0.4, "share_of_its_oxygens_on_Hf": 0.35}}, "Si_O_Si_bridges": 41, "oxygens_on_one_Si": 15, "O_O_bonds": 0}, "structure_from_the_learned_potentials": {"cell_angstrom": [10.5, 10.5, 32.0], "elements": "Si Si O O Si O Si O Si Si O O O O O O Si O O Si O O Si O O O O O Si O O O O Si O O Si Si O O Si O Si Si O O Si Si O O O O O O Si O O O O O O O Si O O Si O Si Si O O Si O O O Hf Hf O Hf Hf O Hf Hf O O O O O O Hf O O O O O O O O O Hf Hf O O O Hf Hf O O O Hf O O O O Hf O Hf O O Hf Hf O Hf Hf Hf Hf O O O O O Hf O Hf O O O O O Hf O O O Hf O O O O Th O O Th O Th O O O O O O O O O Th O O Th O Th Th Th O O O O Th Th O Th Th", "tags": "101011110001111000100001101100000001100111100011101010011100011000010001112212221112122122111221222121121112122221211122121121211122221121211122111111111111111111111111111111111111", "positions_angstrom": [[10.0, 2.809, 14.846], [3.743, 7.962, 6.532], [6.463, 9.496, 16.037], [6.683, 7.696, 8.427], [8.903, 7.093, 14.227], [1.131, 7.554, 10.0], [7.86, 9.198, 11.375], [2.741, 5.66, 9.64], [7.82, 4.75, 7.585], [2.595, 2.684, 7.862], [5.491, 1.182, 6.698], [4.04, 0.286, 13.425], [6.972, 8.471, 12.466], [4.747, 0.507, 11.104], [6.856, 9.761, 10.192], [7.615, 5.301, 9.104], [2.109, 6.927, 8.842], [10.08, 1.79, 8.698], [6.229, 6.614, 10.93], [6.416, 6.373, 9.312], [4.412, 10.348, 8.661], [3.906, 3.559, 8.181], [4.159, 0.345, 7.124], [9.126, 8.693, 14.543], [5.553, 5.184, 13.052], [9.396, 4.462, 7.422], [6.61, 0.669, 13.084], [4.998, 2.678, 12.768], [6.806, 7.455, 6.815], [1.114, 6.364, 7.71], [6.284, 1.548, 9.195], [2.072, 2.208, 9.298], [2.573, 7.153, 5.68], [4.028, 4.717, 9.302], [5.128, 5.672, 8.649], [0.34, 3.97, 10.324], [10.223, 8.425, 9.874], [6.64, 1.864, 7.63], [7.368, 5.939, 6.56], [9.269, 6.263, 15.643], [0.104, 6.439, 16.597], [0.08, 3.085, 16.379], [10.474, 0.125, 11.691], [9.496, 8.738, 6.887], [3.752, 9.564, 6.232], [1.523, 3.654, 7.188], [5.168, 1.092, 12.586], [0.537, 2.441, 9.882], [4.494, 4.131, 10.718], [0.493, 5.216, 5.492], [4.781, 7.535, 13.158], [6.892, 3.44, 7.352], [8.369, 2.946, 14.796], [9.544, 8.254, 8.448], [1.056, 6.641, 6.118], [9.862, 6.504, 13.06], [0.285, 9.881, 10.255], [0.323, 1.646, 11.301], [3.296, 7.754, 8.097], [2.926, 1.389, 6.971], [8.011, 1.134, 7.232], [10.115, 1.204, 14.481], [4.499, 4.155, 12.342], [10.473, 7.84, 5.935], [5.292, 7.533, 6.2], [9.605, 1.288, 7.204], [10.063, 10.273, 6.822], [5.601, 0.212, 9.764], [0.107, 3.94, 6.484], [7.954, 8.522, 6.345], [10.096, 2.412, 6.096], [6.242, 6.913, 12.637], [5.629, 2.286, 22.876], [8.376, 2.305, 22.644], [1.765, 4.014, 24.691], [8.484, 0.513, 26.073], [6.944, 2.275, 21.25], [4.483, 7.519, 24.497], [3.238, 0.515, 26.082], [5.898, 2.264, 24.972], [9.343, 0.062, 16.866], [1.716, 9.095, 21.348], [3.302, 9.991, 18.723], [9.735, 4.017, 24.486], [0.078, 7.702, 20.754], [9.734, 0.516, 24.49], [4.534, 2.268, 26.449], [6.067, 1.775, 15.622], [4.483, 0.519, 24.494], [0.651, 5.765, 24.972], [7.383, 6.53, 13.844], [3.866, 1.229, 17.786], [0.379, 2.281, 22.629], [9.732, 7.516, 24.487], [1.764, 7.517, 24.692], [5.565, 3.863, 20.849], [9.782, 2.268, 26.447], [7.342, 9.266, 26.496], [7.341, 5.761, 26.501], [6.776, 9.473, 20.69], [5.898, 9.265, 24.974], [1.46, 10.333, 17.673], [5.698, 9.396, 22.781], [2.091, 2.265, 26.508], [6.722, 5.562, 20.739], [9.471, 0.464, 22.288], [1.168, 2.436, 18.988], [2.092, 9.266, 26.507], [0.34, 9.228, 22.898], [3.236, 7.515, 26.084], [7.013, 0.515, 24.681], [4.484, 4.022, 24.497], [1.763, 0.515, 24.694], [0.345, 0.236, 20.806], [0.651, 2.265, 24.976], [8.11, 3.828, 20.492], [4.557, 7.641, 22.411], [5.275, 5.691, 22.751], [9.783, 9.261, 26.447], [8.487, 7.512, 26.073], [9.543, 4.096, 22.288], [7.34, 2.263, 26.495], [4.274, 0.496, 22.352], [9.527, 7.461, 22.414], [0.65, 9.264, 24.975], [1.631, 2.309, 20.987], [7.014, 4.015, 24.682], [3.202, 9.286, 22.685], [2.708, 4.126, 21.133], [2.864, 0.377, 20.675], [7.01, 7.513, 24.689], [3.236, 4.015, 26.083], [9.782, 5.762, 26.444], [8.486, 4.012, 26.071], [0.264, 5.746, 22.853], [6.173, 7.49, 21.169], [4.533, 5.766, 26.458], [2.719, 4.86, 18.342], [2.09, 5.766, 26.503], [4.253, 3.858, 22.391], [7.842, 8.873, 19.079], [8.385, 9.165, 22.11], [4.535, 9.268, 26.453], [5.896, 5.763, 24.98], [3.044, 4.508, 12.947], [7.629, 3.699, 17.421], [1.991, 8.551, 19.422], [4.021, 8.927, 17.157], [2.998, 8.89, 12.553], [5.408, 6.316, 16.073], [0.162, 8.008, 17.041], [7.898, 0.332, 14.881], [2.137, 6.953, 12.872], [0.822, 9.986, 15.467], [3.101, 2.137, 22.522], [2.333, 1.208, 15.525], [0.176, 4.058, 20.629], [0.274, 3.736, 13.799], [2.909, 7.103, 21.427], [8.184, 0.739, 20.604], [5.087, 9.13, 19.472], [10.395, 5.572, 18.015], [4.079, 4.009, 15.689], [4.407, 0.184, 15.72], [8.311, 5.844, 22.055], [2.771, 8.838, 14.736], [9.493, 3.533, 18.442], [6.716, 6.086, 18.9], [6.465, 4.003, 15.566], [3.517, 6.158, 14.831], [10.065, 9.515, 18.681], [5.65, 0.736, 20.856], [0.965, 9.978, 12.799], [8.876, 10.366, 11.986], [1.485, 5.992, 15.857], [1.697, 5.871, 19.89], [6.058, 7.867, 17.64], [8.968, 8.096, 10.829], [2.478, 2.984, 17.075], [0.839, 5.143, 12.232]]}, "structure_after_r2SCAN": {"cell_angstrom": [10.5, 10.5, 32.0], "elements": "Si Si O O Si O Si O Si Si O O O O O O Si O O Si O O Si O O O O O Si O O O O Si O O Si Si O O Si O Si Si O O Si Si O O O O O O Si O O O O O O O Si O O Si O Si Si O O Si O O O Hf Hf O Hf Hf O Hf Hf O O O O O O Hf O O O O O O O O O Hf Hf O O O Hf Hf O O O Hf O O O O Hf O Hf O O Hf Hf O Hf Hf Hf Hf O O O O O Hf O Hf O O O O O Hf O O O Hf O O O O Th O O Th O Th O O O O O O O O O Th O O Th O Th Th Th O O O O Th Th O Th Th", "tags": "101011110001111000100001101100000001100111100011101010011100011000010001112212221112122122111221222121121112122221211122121121211122221121211122111111111111111111111111111111111111", "positions_angstrom": [[9.698, 2.733, 14.695], [3.743, 7.962, 6.532], [6.107, 9.373, 15.886], [6.683, 7.696, 8.427], [8.699, 7.014, 14.126], [1.133, 7.609, 9.977], [7.778, 9.214, 11.352], [2.742, 5.668, 9.637], [7.82, 4.75, 7.585], [2.595, 2.684, 7.862], [5.491, 1.182, 6.698], [3.888, 0.232, 13.314], [6.897, 8.478, 12.446], [4.623, 0.631, 11.019], [6.748, 9.733, 10.181], [7.615, 5.301, 9.104], [2.109, 6.927, 8.842], [10.08, 1.79, 8.698], [6.167, 6.606, 10.912], [6.416, 6.373, 9.312], [4.412, 10.348, 8.661], [3.906, 3.559, 8.181], [4.159, 0.345, 7.124], [8.93, 8.604, 14.463], [5.293, 5.203, 13.032], [9.396, 4.462, 7.422], [6.488, 0.658, 12.914], [4.836, 2.675, 12.838], [6.806, 7.455, 6.815], [1.114, 6.364, 7.71], [6.284, 1.548, 9.195], [2.072, 2.208, 9.298], [2.573, 7.153, 5.68], [4.028, 4.717, 9.302], [5.128, 5.672, 8.649], [0.297, 3.998, 10.191], [10.191, 8.452, 9.88], [6.64, 1.864, 7.63], [7.368, 5.939, 6.56], [8.993, 6.13, 15.513], [-0.186, 6.288, 16.47], [-0.233, 2.98, 16.238], [10.365, 0.179, 11.646], [9.496, 8.738, 6.887], [3.752, 9.564, 6.232], [1.523, 3.654, 7.188], [5.02, 1.093, 12.539], [0.53, 2.458, 9.853], [4.452, 4.07, 10.7], [0.493, 5.216, 5.492], [4.626, 7.589, 13.04], [6.892, 3.44, 7.352], [8.084, 2.92, 14.635], [9.544, 8.254, 8.448], [1.056, 6.641, 6.118], [9.67, 6.47, 12.963], [0.234, 9.92, 10.224], [0.279, 1.691, 11.281], [3.296, 7.754, 8.097], [2.926, 1.389, 6.971], [8.011, 1.134, 7.232], [9.818, 1.122, 14.361], [4.316, 4.119, 12.312], [10.473, 7.84, 5.935], [5.292, 7.533, 6.2], [9.605, 1.288, 7.204], [10.063, 10.273, 6.822], [5.555, 0.247, 9.77], [0.107, 3.94, 6.484], [7.954, 8.522, 6.345], [10.096, 2.412, 6.096], [6.088, 6.947, 12.584], [5.12, 2.15, 22.663], [7.855, 2.164, 22.458], [1.215, 3.88, 24.476], [7.934, 0.379, 25.858], [6.453, 2.142, 21.04], [3.933, 7.385, 24.282], [2.688, 0.381, 25.867], [5.348, 2.131, 24.757], [8.972, -0.001, 16.769], [1.265, 8.952, 21.173], [2.876, 9.849, 18.566], [9.185, 3.883, 24.272], [-0.398, 7.568, 20.538], [9.184, 0.382, 24.275], [3.984, 2.134, 26.234], [5.813, 1.633, 15.496], [3.933, 0.385, 24.28], [0.101, 5.631, 24.757], [7.182, 6.478, 13.756], [3.506, 1.097, 17.68], [-0.133, 2.132, 22.457], [9.182, 7.382, 24.272], [1.214, 7.383, 24.477], [5.063, 3.719, 20.631], [9.232, 2.134, 26.232], [6.792, 9.132, 26.281], [6.791, 5.627, 26.286], [6.31, 9.338, 20.512], [5.348, 9.131, 24.759], [1.069, 10.202, 17.534], [5.212, 9.274, 22.577], [1.541, 2.132, 26.293], [6.249, 5.402, 20.532], [8.979, 0.344, 22.075], [0.827, 2.355, 18.793], [1.542, 9.132, 26.292], [-0.15, 9.092, 22.689], [2.686, 7.381, 25.869], [6.463, 0.381, 24.466], [3.934, 3.889, 24.282], [1.213, 0.381, 24.479], [-0.125, 0.126, 20.602], [0.101, 2.131, 24.761], [7.633, 3.696, 20.316], [4.096, 7.508, 22.192], [4.778, 5.551, 22.559], [9.233, 9.128, 26.232], [7.937, 7.378, 25.858], [9.028, 3.959, 22.074], [6.79, 2.129, 26.28], [3.787, 0.367, 22.132], [9.032, 7.325, 22.189], [0.1, 9.13, 24.76], [1.144, 2.187, 20.811], [6.464, 3.881, 24.467], [2.731, 9.154, 22.508], [2.211, 4.011, 20.959], [2.397, 0.218, 20.493], [6.46, 7.379, 24.474], [2.686, 3.881, 25.868], [9.232, 5.629, 26.229], [7.936, 3.879, 25.856], [-0.243, 5.612, 22.646], [5.748, 7.335, 21.007], [3.983, 5.632, 26.244], [2.401, 4.835, 18.206], [1.54, 5.632, 26.288], [3.759, 3.732, 22.172], [7.389, 8.74, 18.9], [7.903, 9.034, 21.926], [3.985, 9.134, 26.238], [5.346, 5.629, 24.765], [2.826, 4.436, 12.834], [7.26, 3.562, 17.275], [1.572, 8.396, 19.263], [3.655, 8.795, 17.012], [2.809, 8.858, 12.404], [5.16, 6.23, 15.901], [-0.152, 7.851, 16.932], [7.614, 0.22, 14.826], [1.983, 6.905, 12.758], [0.557, 9.904, 15.325], [2.606, 2.002, 22.306], [2.054, 1.133, 15.405], [-0.307, 3.864, 20.45], [0.021, 3.644, 13.674], [2.426, 6.982, 21.273], [7.716, 0.615, 20.404], [4.62, 8.94, 19.376], [10.06, 5.394, 17.854], [3.776, 3.942, 15.573], [4.114, 0.112, 15.629], [7.829, 5.716, 21.845], [2.517, 8.8, 14.578], [9.099, 3.318, 18.248], [6.294, 5.934, 18.722], [6.126, 3.888, 15.393], [3.258, 6.144, 14.72], [9.649, 9.347, 18.522], [5.174, 0.603, 20.648], [0.802, 9.975, 12.755], [8.767, 10.424, 11.89], [1.191, 5.876, 15.706], [1.253, 5.749, 19.708], [5.687, 7.753, 17.494], [8.913, 8.127, 10.808], [2.168, 2.922, 16.925], [0.656, 5.083, 12.174]]}, "run_times": ["melt and quench of 2 cells with the learned potential PET-MAD, 64 runs (180 atoms): 2,198 to 5,347 s each on 4 vCPUs (AMD EPYC, Intel Xeon).", "r²SCAN relaxation, 127 runs (180 atoms): 214 to 1,680 s each on 16 vCPUs (AMD EPYC, Intel Xeon).", "HSE06 single point, 4 runs (180 atoms): 546 to 1,137 s each on 16 vCPUs (AMD EPYC, Intel Xeon)."]}